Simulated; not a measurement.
{"property": "core-level binding energies and their shifts (XPS)", "surface": "bare C54-TiSi₂(001)", "species": "RuO4 (ruthenium tetroxide), adsorbed whole. 2 of its O are each bonded to 1 Ti of the surface; its Ru is bonded to 1 Si of the surface; 2 of its O are each bonded to 1 Si and 1 Ti of the surface. Within the slab 2 Si–Si and 2 Si–Ti bonds opened and 1 Si–Ti and 2 Si–Si bonds formed.", "structure_from": "r²SCAN+rVV10 in our DFT code relaxed it, after a search with a learned potential. It's the lowest structure found in which the adsorbate stays whole, but the search also met a lower product of a reaction. In that functional it lies at -10.50 eV from the clean slab and the free adsorbate.", "series": ["Core levels after adsorption of RuO4 on bare silicides and aluminides, changing the compound"], "slab": "The slab was cut from the bulk crystal, with 4 atomic layers. The lowest 2 are held at the bulk's places. Here its cell has 32 Ti, 64 Si, Ru and 4 O in all, on 1.57 nm², which makes 0.64 of the added species per nm². This four-layer slab takes a slight (2×1) distortion, which is calculated and not a measured one. The clean face is metastable, as a rearranged form of a slab of 96 atoms lies about 1.1 eV lower in r²SCAN+rVV10.", "definition": "A binding energy is the energy that takes one electron out of that atom's core shell, with the other electrons relaxed and the nuclei held, as in the main line of an X-ray photoelectron spectrum (XPS). It counts from the Fermi level. For a shift from a gas, the clean face's work function is added. A shift is this line less the other, so that a positive one is a higher binding energy. Its initial-state part is the change in the depth of the shell's Kohn–Sham level without a hole, and its final-state part is the rest, which is negative where the hole is better screened. Satellites, multiplets and vibrations are left out.", "method": "Plane-wave PAW DFT in VASP 6.6.1, in r²SCAN, RPBE and PBEsol, all on that one structure, with a cutoff of 450 eV, real-space projectors, Gaussian smearing of 0.15 eV, a Γ-centred 3×3 mesh, and the Coulomb kernel cut off across the vacuum. The PAW files are Ti_sv, Si_GW, Ru and O. Each energy is the difference of two self-consistent total energies, with and without the hole (ΔSCF). The hole is spherical and has no spin, and the rest of the core is frozen. The runs have no spin. The electron goes to the Fermi level. Our own classical correction, for a charge and its mirror image with the calculated dipole, takes out the repulsion of the hole's periodic images. Charges are Bader's, from critic2, and count the hole's own. They're only a rough guide to a shift, since a hole makes its atom's basin swell, and the border between two atoms of one element moves easily. So a species' gain of Bader electrons overstates what the hole draws from the slab, most of all where its atom is bonded to the surface. A bond here is a distance within about 0.4 Å of the sum of two covalent radii.", "scale": "The calculation gives only differences, so each functional is made to match one measured line of each element, which no shift depends on: Ru 3d5/2 at 280 eV from the Fermi level in ruthenium (as given by the X-Ray Data Booklet); O 1s at 539.9 eV in H2O gas (as given by Ozaki et al., 2016); Ti 2p3/2 at 453.8 eV from the Fermi level in titanium (as given by the X-Ray Data Booklet); Si 2p3/2 at 107.1 eV in SiH4 gas (our estimate from the 107.3 eV that Ozaki et al., 2016 give for Si 2p, which we take for the doublet's centre).", "known_errors": "Our lab check was on faces of metals, clean and with atoms or small molecules. r²SCAN missed 19 measured shifts of the substrate's own top atoms by 0.07 eV on average, or 20% of their mean size (RPBE by 0.06 eV and PBEsol by 0.06 eV), and by 0.1 at most, and had the right sign in 15 of the 15 of 0.2 eV or more. It missed 34 binding energies by 0.20 eV on average, or 0.05% (RPBE by 0.26 eV and PBEsol by 0.27 eV), and by 0.7 at most. In a change of those from one species or surface to another it missed by 0.29 eV, or 23% of the changes' mean size. That met our own marks. It had no case like this one, with such a species on this sort of substrate, so these values' errors may be larger. A transition metal's own line in a compound is less sure: r²SCAN missed 6 measured shifts of Ti, Cr, Fe and Co between gases by 0.45 eV on average, or 18% (HSE06 by 0.30 eV). The scale of Ru and Ti is set in a metallic crystal, and carries over to other materials less well. On such scales r²SCAN's binding energies of gases were off from measurements by -0.1 to +0.1 eV for Sn, -1.2 to -0.3 eV for Ti, -1.1 to -0.3 eV for Cr, +0.3 to +0.4 eV for Fe and +0.2 to +0.9 eV for Co (at most 0.3%), and no other element was tested. A distance between such a line and another element's has that error too, and shifts between like compounds should be surer. On the molecules by which we chose the PAW files, r²SCAN's shifts differed on average from those of all-electron PySCF, whose whole core relaxes, by 0.34 eV for Ru (5%; 3 molecules; 0.07 eV in the final-state part alone), 0.03 eV for O (2%; 8 molecules; 0.05 eV in the final-state part alone), 0.09 eV for Ti (3%; 3 molecules; 0.10 eV in the final-state part alone) and 0.18 eV for Si (7%; 6 molecules; 0.11 eV in the final-state part alone). In tests on Al, Cu or Ru, a line moved by 0.02 eV on average and 0.07 at most with the holes twice as far apart, at the same coverage (6 holes, in PBEsol); by 0.01 eV on average and 0.02 at most with a finer k-mesh (6 holes, in PBEsol); by 0.04 eV on average and 0.14 at most with a cutoff of 600 eV and exact projectors (6 holes, in r²SCAN). At the top of a tall species the holes' distance moved one by 0.11 eV. No thicker slab of a metal was tested. No shift of a surface species from a free molecule was checked against measurements, and such a one also has the error of the face's vacuum level. The lines are for this coverage, and include the field of the species in the other cells. In three PBEsol tests outside metals, a quarter of the coverage moved a line by 0.14 to 0.37 eV, or 14 to 27% of the species' change to the vacuum level. A line also depends on its structure: bonds 0.02 Å shorter moved one molecule's Hf 4f by 0.22 eV.", "doubts_on_the_structure": ["It counts as whole, but has 3 Ru–O bonds stretched by over 18%, and so has gone part of the way to a reaction."], "not_calculated": "The lines of 1 further sort of atom in or beside the species.", "substrate": {"about": "Its own lines are of a hole in a supercell of 108 atoms of the bulk crystal, at the slab's calculated lattice. The scales' crystals have lattices of their own, so even a pure metal's line can differ a little from the one that sets its scale.", "binding_energy_eV": {"Ti 2p3/2": {"r²SCAN": 453.35, "RPBE": 453.39, "PBEsol": 453.36}, "Si 2p3/2": {"r²SCAN": 98.97, "RPBE": 99.08, "PBEsol": 99.16}}, "clean_face's_work_function_eV": {"r²SCAN": 3.76, "RPBE": 3.66, "PBEsol": 3.84}, "work_function_with_the_species_in_r²SCAN_eV": 4.46}, "lines": [{"line": "Ru 3d5/2", "atom": "Ru1", "which_is": "Ru in RuO4, bonded to 4 O, and to Si of the surface", "atoms_like_it_with_itself": 1, "bond_lengths_ang": {"O": [1.98, 2.05, 2.08, 2.11], "surface Si": [2.25]}, "height_over_the_clean_face's_outermost_heavy_atom_ang": 1.4, "binding_energy_eV": {"r²SCAN": 279.8, "RPBE": 279.8, "PBEsol": 279.79}, "shifts": [{"from": "free RuO4's Ru bonded to 4 O", "eV": {"r²SCAN": -12.09, "RPBE": -11.42, "PBEsol": -11.21}, "initial-state_part_in_r²SCAN_eV": -7.85, "final-state_part_in_r²SCAN_eV": -4.24}], "in_r²SCAN": {"bader_charge_without_and_with_the_hole_e": [0.56, 0.35], "species'_gain_of_bader_electrons_with_the_hole": 1.0, "correction_for_the_hole's_images_already_included_eV": 0.0}}, {"line": "O 1s", "atom": "O2", "which_is": "O in RuO4, bonded to Ru, and to Si and Ti of the surface", "atoms_like_it_with_itself": 2, "bond_lengths_ang": {"Ru": [2.11], "surface Si": [1.66], "surface Ti": [2.16]}, "height_over_the_clean_face's_outermost_heavy_atom_ang": 1.6, "binding_energy_eV": {"r²SCAN": 530.28, "RPBE": 530.31, "PBEsol": 530.53}, "shifts": [{"from": "free RuO4's O bonded to Ru", "eV": {"r²SCAN": -5.28, "RPBE": -5.18, "PBEsol": -5.04}, "initial-state_part_in_r²SCAN_eV": -2.79, "final-state_part_in_r²SCAN_eV": -2.49}], "in_r²SCAN": {"bader_charge_without_and_with_the_hole_e": [-1.38, -0.89], "species'_gain_of_bader_electrons_with_the_hole": 0.61, "range_of_the_like_atoms'_initial-state_shifts_from_this_one_eV": [0.0, 0.2], "correction_for_the_hole's_images_already_included_eV": 0.0}}, {"line": "O 1s", "atom": "O3", "which_is": "O in RuO4, bonded to Ru, and to Ti of the surface", "atoms_like_it_with_itself": 2, "bond_lengths_ang": {"Ru": [2.05], "surface Ti": [1.73]}, "height_over_the_clean_face's_outermost_heavy_atom_ang": 1.9, "binding_energy_eV": {"r²SCAN": 529.21, "RPBE": 529.3, "PBEsol": 529.51}, "shifts": [{"from": "free RuO4's O bonded to Ru", "eV": {"r²SCAN": -6.35, "RPBE": -6.2, "PBEsol": -6.07}, "initial-state_part_in_r²SCAN_eV": -3.45, "final-state_part_in_r²SCAN_eV": -2.9}], "in_r²SCAN": {"bader_charge_without_and_with_the_hole_e": [-0.97, -0.68], "species'_gain_of_bader_electrons_with_the_hole": 0.79, "range_of_the_like_atoms'_initial-state_shifts_from_this_one_eV": [0.0, 0.18], "correction_for_the_hole's_images_already_included_eV": 0.0}}, {"line": "Ti 2p3/2", "atom": "Ti4", "which_is": "surface Ti bonded to 6 Si, and to 2 O of the species", "atoms_like_it_with_itself": 1, "bond_lengths_ang": {"Si": [2.53, 2.63, 2.64, 2.66, 2.96, 3.06], "species O": [2.03, 2.16]}, "height_over_the_clean_face's_outermost_heavy_atom_ang": 0.1, "binding_energy_eV": {"r²SCAN": 454.37, "RPBE": 454.34, "PBEsol": 454.32}, "shifts": [{"from": "the substrate's own line", "eV": {"r²SCAN": 1.02, "RPBE": 0.95, "PBEsol": 0.96}, "initial-state_part_in_r²SCAN_eV": 1.38, "final-state_part_in_r²SCAN_eV": -0.36}], "in_r²SCAN": {"bader_charge_without_and_with_the_hole_e": [1.51, 1.11], "correction_for_the_hole's_images_already_included_eV": 0.0}}, {"line": "Si 2p3/2", "atom": "Si5", "which_is": "surface Si bonded to 3 Si and 4 Ti, and to Ru of the species", "atoms_like_it_with_itself": 1, "bond_lengths_ang": {"Si": [2.25, 2.29, 2.6], "Ti": [2.53, 2.54, 2.6, 2.91], "species Ru": [2.25]}, "height_over_the_clean_face's_outermost_heavy_atom_ang": -0.7, "binding_energy_eV": {"r²SCAN": 98.91, "RPBE": 99.03, "PBEsol": 99.11}, "shifts": [{"from": "the substrate's own line", "eV": {"r²SCAN": -0.06, "RPBE": -0.05, "PBEsol": -0.05}, "initial-state_part_in_r²SCAN_eV": -0.19, "final-state_part_in_r²SCAN_eV": 0.13}], "in_r²SCAN": {"bader_charge_without_and_with_the_hole_e": [-0.26, -1.48], "correction_for_the_hole's_images_already_included_eV": 0.0}}, {"line": "Ti 2p3/2", "atom": "Ti6", "which_is": "surface Ti bonded to 7 Si, and to O of the species", "atoms_like_it_with_itself": 2, "bond_lengths_ang": {"Si": "2.60 to 2.95", "species O": [1.77]}, "height_over_the_clean_face's_outermost_heavy_atom_ang": 0.1, "binding_energy_eV": {"r²SCAN": 454.16, "RPBE": 454.14, "PBEsol": 454.11}, "shifts": [{"from": "the substrate's own line", "eV": {"r²SCAN": 0.81, "RPBE": 0.75, "PBEsol": 0.75}, "initial-state_part_in_r²SCAN_eV": 0.93, "final-state_part_in_r²SCAN_eV": -0.12}], "in_r²SCAN": {"bader_charge_without_and_with_the_hole_e": [1.49, 1.09], "correction_for_the_hole's_images_already_included_eV": 0.0}}, {"line": "Si 2p3/2", "atom": "Si7", "which_is": "surface Si bonded to 3 Si and 2 Ti, and to O of the species", "atoms_like_it_with_itself": 1, "bond_lengths_ang": {"Si": [2.43, 2.6, 2.6], "Ti": [2.46, 2.78], "species O": [1.66]}, "height_over_the_clean_face's_outermost_heavy_atom_ang": 0.6, "binding_energy_eV": {"r²SCAN": 99.89, "RPBE": 99.92, "PBEsol": 100.0}, "shifts": [{"from": "the substrate's own line", "eV": {"r²SCAN": 0.92, "RPBE": 0.84, "PBEsol": 0.85}, "initial-state_part_in_r²SCAN_eV": 0.79, "final-state_part_in_r²SCAN_eV": 0.13}], "in_r²SCAN": {"bader_charge_without_and_with_the_hole_e": [0.52, -0.06], "correction_for_the_hole's_images_already_included_eV": 0.0}}], "agreement_of_the_functionals": {"shifts_whose_sign_they_agree_on": 6, "shifts_whose_sign_they_disagree_on": 0, "other_shifts_within_0.1_eV_of_zero_in_one_or_more": 1, "their_mean_span": "0.23 eV, or 6% of the shifts' mean size"}, "clean_face's_top_atoms'_binding_energies_in_r²SCAN_eV": ["Si bonded to 2 Si and 4 Ti, 0.1 Å deep: 99.04", "Ti bonded to 8 Si, 0.1 Å deep: 453.74", "Ti bonded to 10 Si, 2.2 Å deep: 453.35", "Ti bonded to 10 Si, 2.1 Å deep: 453.68", "Si bonded to 2 Si and 5 Ti, 2.2 Å deep: 99.11"], "structure": {"about": "In Å, with z along the outward normal. The atoms with lines are numbered, and the rest of the species and the slab's nearest atoms follow.", "cell_ang": [[12.547, 0.0, 0.0], [-1.763, 12.492, 0.0], [0.0, 0.0, 19.0]], "atoms": ["Ru1 0.00 0.00 0.00", "O2 -0.52 -2.03 0.29", "O3 -1.84 0.72 0.56", "Ti4 0.94 -2.26 -1.28", "Si5 -0.69 -0.50 -2.08", "Ti6 1.74 2.33 -1.26", "Si7 -1.75 -2.46 -0.74", "O 1.90 -0.80 -0.24", "O 0.88 1.77 0.18", "Si 2.95 -0.19 -1.40", "Ti -2.52 0.91 -1.02", "Si 0.77 -1.15 -3.66", "Si -2.38 -0.28 -3.62", "Si -0.96 -4.66 -1.44", "Ti -3.58 -3.97 -1.37", "Ti -0.39 1.63 -3.54", "Si 2.28 1.07 -3.47", "Si -4.02 -1.38 -1.41", "Si 1.73 -4.77 -1.37", "Si 1.45 -3.62 -3.51", "Si 0.98 4.89 -1.45", "Si 1.41 3.69 -3.54", "Ti -1.26 -3.01 -3.43", "Si -0.92 3.08 -1.52", "Si 3.54 4.62 -1.46", "Si 4.61 1.70 -1.40", "Si 3.80 -2.95 -1.47", "Ti 3.30 -1.55 -3.54", "Ti 4.12 3.17 -3.51", "Si -3.97 -2.58 -3.53"]}, "run_times": ["the ground state of a slab in VASP, in PBEsol and then RPBE and then r²SCAN (101 atoms): 2,813 s on 16 vCPUs (AMD EPYC).", "a core hole of a slab in VASP, in PBEsol and then RPBE and then r²SCAN, 7 runs (101 atoms): 2,591 to 4,579 s each on 16 vCPUs (AMD EPYC, Intel Xeon)."]}